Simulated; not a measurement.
{"formula": "MnGa2AlS6", "space_group": "C2/c", "property": "altermagnetism and spin splitting", "method": {"name": "r²SCAN", "program": "dft", "known_error": "Its classing of a given order agreed with a second analysis for all 137 antiferromagnets in our tests, so it is as sure as the calculated order and structure."}, "notes": ["The remaining notes are on the crystal's structure and ground state.", "r²SCAN can choose the wrong magnetic order, or give one to a crystal that really has none."], "caution": "The crystal's structure or ground state is in some doubt; see the notes after the results.", "values": {"is_altermagnet": false, "largest_spin_moment_within_a_sphere_μB": 3.67}, "structure": {"cell": {"a": 11.513, "b": 10.565, "c": 6.351, "beta": 97.59}, "sites": [["Mn", "4e", 0, 0.0895, 0.25], ["Ga", "8f", 0.1827, 0.4074, 0.2937], ["Al", "4e", 0, 0.7428, 0.25], ["S", "8f", 0.1138, 0.0858, 0.6346], ["S", "8f", 0.1185, 0.2364, 0.098], ["S", "8f", 0.1281, 0.4089, 0.6247]], "relaxed_in": "r²SCAN", "starting_structure": "a calculated one from the Alexandria database"}, "ground_state": {"method": "r²SCAN", "program": "dft", "energy_above_hull_meV_per_atom": 66, "magnetic_order": "antiferromagnetic"}, "notes_on_the_results": {"notes": ["In the calculated order, spins are opposed in all of the Mn–Mn pairs at 3.70 Å. The real crystal's pattern can be another.", "It isn't an altermagnet, since a translation takes one spin's atoms to the other's, which makes the two spins' bands the same at every k-point. None of the orders that were searched is one.", "The remaining notes are on the crystal's structure and ground state.", "Without a U, the gap in r²SCAN of a compound with moments on an open d shell can be several times too narrow."]}}